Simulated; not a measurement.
{"material": "I4₁/amd Mo₂N(001) on P2₁/m MoTe₂(001)", "family": "joints between two conductors", "design": {"substrate": "MoTe2 P2_1/m", "film": "Mo2N", "fit": 1}, "method": "One abrupt interface between two stoichiometric slabs in vacuum, at 0 K, with the film strained to the substrate. Indices are on the axes of each space group's standard setting. Each crystal was relaxed beforehand in r²SCAN+rVV10 in VASP. The learned potential PET-MAD ranked its faces and endings, and with D3 chose the arrangement, and but for magnetic metals and some other magnets set the film's thinning and inner displacements and each slab's far face, which DFT holds as they are. r²SCAN+rVV10 in our DFT code (PAW, 480 eV, dipole correction) relaxed up to 6 Å on each side of the interface, and the same atoms of each slab alone, for up to three pairs of endings. The values are those of the pair with the highest work of separation less the cost of its two cuts, which is the potential's less what the bare slabs gain in DFT.", "check_against_measurements": {"summary": "The works were compared with published values for 30 pairs. The 6 pairs of solid elements, whose values rest on estimated surface energies, were 0.27 J/m² off (root mean square), but the 24 of a metal on a carbide, nitride or boride, mostly measured as liquid drops and then raised by 28% (the median by which the solid metals' calculated surface energies exceed their liquids' measured surface tensions), were 1.3 J/m² too high on average, and their differences hardly beat predicting none (1.15 against 1.26 J/m²). The work functions of 41 faces, nearly all of elements, were 0.31 eV off, and 0.11 eV too low on average. Works between other compounds, and the distance, are unchecked. About a fifth of the library was added after this comparison: most of its magnets, ordered alloys and semimetals, every crystal of over 24 atoms, and those with Pr, Nd or a noble gas.", "properties": {"work of separation": {"bar": "missed, with an error in a change of 1.18 J/m², against a bar of 0.45 and 1.44 for predicting no change", "least_change_taken_as_resolved": "1.45 J/m²"}, "contact potential": {"bar": "missed, with an error in a change of 0.41 eV, against a bar of 0.30 and 0.82 for predicting no change", "least_change_taken_as_resolved": "0.45 eV"}}}, "warnings": ["Nothing tests how far the two crystals would react in time, or whether this interface could be grown. Other faces, endings or oxygen contents can give very different values."], "caution": "Some of these results are doubtful; see the notes after them.", "substrate": {"formula": "MoTe2", "space_group": "P2_1/m", "lattice_lengths_A": [6.331, 3.497, 14.167], "face": "(001)", "cells_in_the_ending": 1, "outer_planes_before_relaxing": "Te, Te at 0.6 Å, Mo₂ at 2.1 Å", "on_the_relaxed_bare_face": "each element's outermost atom lies at a depth of 0.0 Å for Te and 1.9 Å for Mo", "bare_work_function_eV": 4.77}, "film": {"formula": "Mo2N", "space_group": "I4_1/amd", "lattice_lengths_A": [4.255, 4.255, 7.913], "face": "(001)", "cells_in_the_ending": 1, "outer_planes_before_relaxing": "Mo₂N, Mo₂N at 2.1 Å", "on_the_relaxed_bare_face": "each element's outermost atom lies at a depth of 0.0 Å for N and 0.3 Å for Mo", "note": "The lattice lengths are the unstrained crystal's, and the bare levels the strained film's.", "bare_work_function_eV": 3.6}, "fit": "6 cells of Mo₂N(001) on 5 of MoTe₂(001), with [1-20] along [120], in 110.7 Å² and 168 atoms; the film is strained by +3.1% and −1.1% in the plane and +0.1% along its normal", "values": {"work_of_separation_J_per_m2": 1.49, "shortest_distance_across_A": 2.67, "contact_potential_eV": -1.17}, "standard_errors": {}, "definitions": {"work_of_separation_J_per_m2": "The energy to part the interface into two relaxed slabs, with the film still strained.", "shortest_distance_across_A": "The shortest distance between an atom of the substrate and one of the film.", "contact_potential_eV": "The film's work function less the substrate's, on the bare faces that join."}, "search": ["the learned potential PET-MAD, with D3's dispersion, relaxed 32 placings of 2 pairs of endings, and has a work of separation of 1.55 J/m² for this one", "MoTe₂ ends, before relaxing and in one cell of its face, in Te, Te at 0.6 Å, Mo₂ at 2.1 Å", "Mo₂N ends, before relaxing and in one cell of its face, in Mo₂N, Mo₂N at 2.1 Å"], "other_endings": ["in the same DFT with MoTe₂ ending in another arrangement of the same planes, which ranks 0.00 J/m² behind: contact potential −1.17 eV and work of separation 1.49 J/m², with a bare work function of 4.77 eV for MoTe₂ and Mo–Te nearest across (its joined cell's furthest atom, of Te, moved 0.90 Å)", "another pair of endings ties with the first, in this ranking or in the potential's alone, so its values could have come first"], "bonding": "shortest distance across 2.67 Å (Mo–Te, the film's atom first); contacts within 1.17 times their covalent radii and 0.7 Å of both atoms' shortest: Mo–Te 10.8 per nm² at 2.67–3.28 Å", "structure": {"cell_A": [[-6.995, 6.331, 0.0], [-10.492, -6.331, 0.0], [0.0, 0.0, 38.4]], "symbols": "Te Te Mo Mo Te Te Te Te Mo Mo Te Te Te Te Mo Mo Te Te Te Te Mo Mo Te Te Te Te Mo Mo Te Te Te Te Mo Mo Te Te Te Te Mo Mo Te Te Te Te Mo Mo Te Te Te Te Mo Mo Te Te Te Te Mo Mo Te Te Mo N Mo Mo N Mo Mo N Mo Mo N Mo Mo N Mo Mo N Mo Mo N Mo Mo N Mo Mo N Mo Mo N Mo Mo N Mo Mo N Mo Mo N Mo Mo N Mo Mo N Mo Mo N Mo Mo N Mo Mo N Mo Mo N Mo Mo N Mo Mo N Mo Mo N Mo Mo N Mo Mo N Mo Mo N Mo Mo N Mo Mo N Mo Mo N Mo Mo N Mo Mo N Mo Mo N Mo Mo N Mo Mo N Mo Mo N Mo Mo N Mo Mo N Mo", "substrate_atoms": 60, "positions_from_the_learned_potential_A": [[-6.12, -1.29, 7.44], [-11.36, 1.9, 8.01], [-4.37, -1.95, 9.39], [-13.12, 0.33, 9.59], [-6.12, -3.53, 10.94], [-4.37, -0.33, 11.54], [-11.31, 3.54, 14.44], [-6.09, 0.3, 14.9], [-6.18, -2.12, 16.32], [-11.48, 1.8, 16.44], [-4.32, -0.72, 17.93], [-13.08, 2.58, 18.38], [-2.62, -1.29, 7.44], [-7.87, 1.9, 8.01], [-7.87, 4.38, 9.39], [-9.62, 0.33, 9.59], [-9.62, 2.8, 10.94], [-0.87, -0.33, 11.54], [-7.81, 3.5, 14.42], [-2.58, 0.37, 15.1], [-9.49, 4.18, 16.39], [-7.75, 1.78, 16.49], [-7.82, 5.76, 18.01], [-9.66, 2.37, 18.29], [-6.12, 5.04, 7.44], [-4.37, 1.9, 8.01], [-14.86, -1.95, 9.39], [-6.12, 0.33, 9.59], [-6.12, 2.8, 10.94], [-14.86, -0.33, 11.54], [-4.4, 3.42, 14.45], [-16.59, 0.3, 15.0], [-6.11, 4.16, 16.43], [-4.52, 1.81, 16.59], [-14.87, -0.66, 18.03], [-6.25, 2.47, 18.54], [-13.11, -1.29, 7.44], [-11.36, -4.43, 8.01], [-11.36, -1.95, 9.39], [-2.62, 0.33, 9.59], [-13.11, -3.53, 10.94], [-11.37, -0.33, 11.54], [-11.36, -2.8, 14.53], [-13.2, 0.26, 14.95], [-13.23, -2.19, 16.4], [-11.18, -4.47, 16.61], [-11.46, -0.64, 17.89], [-13.11, -3.9, 18.4], [-9.61, -1.29, 7.44], [-7.87, -4.43, 8.01], [-7.87, -1.95, 9.39], [-16.61, 0.33, 9.59], [-9.62, -3.53, 10.94], [-7.87, -0.33, 11.54], [-7.88, -2.88, 14.39], [-9.6, 0.3, 14.98], [-9.49, -2.14, 16.42], [-7.88, -4.5, 16.56], [-7.83, -0.63, 18.01], [-9.52, -3.76, 18.58], [-8.8, 3.93, 30.68], [-9.35, 1.85, 30.96], [-16.6, -0.63, 30.6], [-3.81, -1.8, 28.94], [-8.72, 4.14, 28.7], [-1.17, -0.16, 28.79], [-11.36, 2.5, 26.84], [-3.77, -1.66, 26.84], [-8.77, 3.96, 26.63], [-9.34, 1.91, 25.02], [-11.43, 2.24, 24.81], [-6.75, 3.36, 24.78], [-8.82, 3.9, 22.88], [-9.39, 1.72, 22.97], [-16.62, -0.74, 22.71], [-3.85, -1.78, 20.96], [-8.74, 4.09, 20.78], [-1.08, -0.18, 20.91], [-4.72, 2.87, 30.68], [-5.27, 0.79, 30.96], [-12.52, -1.68, 30.6], [-6.72, 3.48, 28.94], [-4.64, 3.09, 28.7], [-14.57, -1.22, 28.79], [-7.28, 1.45, 26.84], [-6.68, 3.62, 26.84], [-4.69, 2.9, 26.63], [-5.26, 0.86, 25.0], [-7.36, 1.18, 24.8], [-2.67, 2.31, 24.79], [-4.72, 2.84, 22.95], [-5.32, 0.64, 22.93], [-12.55, -1.75, 22.68], [-6.73, 3.37, 21.08], [-4.62, 3.09, 20.9], [-14.62, -1.05, 20.89], [-11.13, -4.51, 30.68], [-1.19, -0.26, 30.96], [-8.44, -2.74, 30.6], [-13.13, -3.91, 28.94], [-11.05, -4.3, 28.7], [-10.49, -2.27, 28.79], [-3.2, 0.39, 26.84], [-13.09, -3.77, 26.84], [-11.1, -4.48, 26.63], [-1.18, -0.2, 25.02], [-3.27, 0.13, 24.8], [-9.08, -5.07, 24.78], [-11.12, -4.57, 22.96], [-1.24, -0.4, 22.96], [-8.46, -2.83, 22.7], [-2.67, 2.33, 21.11], [-11.12, -4.39, 20.91], [-10.43, -2.17, 20.91], [-14.04, 0.76, 30.68], [-14.6, -1.32, 30.96], [-11.35, 2.54, 30.6], [-9.05, -4.96, 28.94], [-13.96, 0.98, 28.7], [-6.41, -3.33, 28.79], [-16.61, -0.66, 26.84], [-9.01, -4.82, 26.84], [-14.02, 0.79, 26.63], [-14.58, -1.25, 25.0], [-6.19, 5.4, 24.81], [-11.99, 0.21, 24.78], [-14.03, 0.73, 22.88], [-14.64, -1.45, 22.93], [-11.38, 2.44, 22.71], [-9.09, -4.97, 21.06], [-13.96, 0.96, 20.81], [-6.36, -3.28, 20.97], [-9.96, -0.29, 30.68], [-10.52, -2.37, 30.96], [-7.27, 1.48, 30.6], [-11.97, 0.31, 28.94], [-9.88, -0.08, 28.7], [-9.33, 1.95, 28.79], [-12.53, -1.72, 26.84], [-11.93, 0.45, 26.84], [-9.94, -0.26, 26.63], [-10.51, -2.31, 24.98], [-12.6, -1.97, 24.79], [-7.93, -0.85, 24.78], [-9.96, -0.31, 22.85], [-10.57, -2.5, 22.89], [-7.32, 1.35, 22.7], [-11.97, 0.18, 20.97], [-9.88, -0.1, 20.75], [-9.37, 2.06, 20.94], [-5.88, -1.35, 30.68], [-6.44, -3.43, 30.96], [-3.19, 0.43, 30.6], [-7.89, -0.74, 28.94], [-5.8, -1.13, 28.7], [-5.25, 0.89, 28.79], [-8.45, -2.77, 26.84], [-7.85, -0.6, 26.84], [-5.86, -1.32, 26.63], [-6.43, -3.36, 25.03], [-8.52, -3.03, 24.8], [-3.84, -1.91, 24.78], [-5.86, -1.39, 22.88], [-6.48, -3.55, 22.99], [-3.23, 0.25, 22.69], [-7.9, -0.8, 20.97], [-5.85, -1.18, 20.78], [-5.22, 1.01, 20.95]], "relaxed_positions_A": [[-6.12, -1.29, 7.44], [-11.36, 1.9, 8.01], [-4.37, -1.95, 9.39], [-13.12, 0.33, 9.59], [-6.12, -3.53, 10.94], [-4.37, -0.33, 11.54], [-11.35, 3.34, 14.57], [-6.07, 0.12, 15.08], [-6.1, -2.31, 16.53], [-11.57, 1.62, 16.61], [-4.32, -0.88, 18.19], [-13.11, 2.39, 18.56], [-2.62, -1.29, 7.44], [-7.87, 1.9, 8.01], [-7.87, 4.38, 9.39], [-9.62, 0.33, 9.59], [-9.62, 2.8, 10.94], [-0.87, -0.33, 11.54], [-7.83, 3.35, 14.59], [-2.61, 0.21, 15.28], [-9.59, 3.99, 16.53], [-7.67, 1.64, 16.67], [-7.85, 5.58, 18.16], [-9.65, 2.16, 18.4], [-6.12, 5.04, 7.44], [-4.37, 1.9, 8.01], [-14.86, -1.95, 9.39], [-6.12, 0.33, 9.59], [-6.12, 2.8, 10.94], [-14.86, -0.33, 11.54], [-4.38, 3.25, 14.64], [-16.57, 0.1, 15.14], [-6.11, 3.98, 16.58], [-4.56, 1.64, 16.78], [-14.85, -0.86, 18.16], [-6.26, 2.38, 18.74], [-13.11, -1.29, 7.44], [-11.36, -4.43, 8.01], [-11.36, -1.95, 9.39], [-2.62, 0.33, 9.59], [-13.11, -3.53, 10.94], [-11.37, -0.33, 11.54], [-11.3, -3.02, 14.64], [-13.17, 0.07, 15.08], [-13.08, -2.38, 16.53], [-11.16, -4.68, 16.75], [-11.47, -0.79, 18.12], [-13.1, -4.06, 18.54], [-9.61, -1.29, 7.44], [-7.87, -4.43, 8.01], [-7.87, -1.95, 9.39], [-16.61, 0.33, 9.59], [-9.62, -3.53, 10.94], [-7.87, -0.33, 11.54], [-7.88, -2.98, 14.63], [-9.6, 0.16, 15.21], [-9.55, -2.31, 16.63], [-7.87, -4.69, 16.71], [-7.82, -0.77, 18.16], [-9.51, -4.03, 18.71], [-8.84, 3.82, 30.93], [-9.4, 1.73, 31.21], [-16.64, -0.74, 30.86], [-3.85, -1.91, 29.19], [-8.77, 4.03, 28.95], [-1.21, -0.28, 29.04], [-11.41, 2.39, 27.09], [-3.81, -1.77, 27.09], [-8.82, 3.85, 26.88], [-9.4, 1.76, 25.26], [-11.42, 2.34, 24.99], [-6.77, 3.38, 25.02], [-8.83, 3.92, 23.05], [-9.38, 1.8, 23.2], [-16.65, -0.8, 22.89], [-3.87, -1.81, 21.17], [-8.81, 3.88, 20.96], [-1.18, -0.46, 21.1], [-4.76, 2.76, 30.93], [-5.32, 0.68, 31.21], [-12.56, -1.8, 30.86], [-6.77, 3.36, 29.19], [-4.69, 2.98, 28.95], [-14.62, -1.33, 29.04], [-7.33, 1.33, 27.09], [-6.73, 3.51, 27.09], [-4.74, 2.79, 26.88], [-5.32, 0.71, 25.25], [-7.35, 1.27, 25.0], [-2.68, 2.32, 25.02], [-4.72, 2.83, 23.16], [-5.3, 0.74, 23.19], [-12.56, -1.79, 22.88], [-6.72, 3.35, 21.29], [-4.67, 2.9, 21.13], [-14.65, -1.23, 21.11], [-11.17, -4.63, 30.93], [-1.24, -0.38, 31.21], [-8.48, -2.85, 30.86], [-13.18, -4.02, 29.19], [-11.1, -4.41, 28.95], [-10.54, -2.39, 29.04], [-3.25, 0.28, 27.09], [-13.14, -3.88, 27.09], [-11.15, -4.59, 26.88], [-1.24, -0.35, 25.25], [-3.27, 0.21, 25.0], [-9.1, -5.04, 25.02], [-11.15, -4.57, 23.18], [-1.23, -0.3, 23.17], [-8.48, -2.83, 22.89], [-2.65, 2.37, 21.3], [-11.16, -4.54, 21.15], [-10.52, -2.32, 21.16], [-14.09, 0.65, 30.93], [-14.65, -1.43, 31.21], [-11.4, 2.43, 30.86], [-9.1, -5.08, 29.19], [-14.01, 0.86, 28.95], [-6.46, -3.44, 29.04], [-16.66, -0.78, 27.09], [-9.06, -4.94, 27.09], [-14.07, 0.68, 26.88], [-14.65, -1.43, 25.25], [-6.18, 5.49, 25.0], [-12.01, 0.25, 25.02], [-14.03, 0.71, 23.08], [-14.62, -1.37, 23.19], [-11.41, 2.38, 22.87], [-9.13, -4.96, 21.31], [-14.06, 0.78, 21.01], [-6.45, -3.51, 21.17], [-10.01, -0.4, 30.93], [-10.57, -2.49, 31.21], [-7.32, 1.37, 30.86], [-12.01, 0.2, 29.19], [-9.93, -0.19, 28.95], [-9.37, 1.84, 29.04], [-12.58, -1.83, 27.09], [-11.97, 0.34, 27.09], [-9.99, -0.37, 26.88], [-10.57, -2.5, 25.24], [-12.59, -1.88, 25.01], [-7.92, -0.82, 25.02], [-9.97, -0.33, 23.04], [-10.55, -2.41, 23.18], [-7.35, 1.28, 22.87], [-11.99, 0.2, 21.21], [-9.95, -0.25, 20.97], [-9.41, 1.87, 21.13], [-5.93, -1.46, 30.93], [-6.49, -3.54, 31.21], [-3.24, 0.32, 30.86], [-7.93, -0.86, 29.19], [-5.85, -1.25, 28.95], [-5.29, 0.78, 29.04], [-8.5, -2.89, 27.09], [-7.89, -0.72, 27.09], [-5.91, -1.43, 26.88], [-6.48, -3.52, 25.27], [-8.51, -2.93, 25.0], [-3.84, -1.9, 25.02], [-5.89, -1.38, 23.07], [-6.47, -3.45, 23.23], [-3.26, 0.2, 22.87], [-7.9, -0.79, 21.17], [-5.9, -1.36, 21.0], [-5.3, 0.75, 21.17]], "largest_force_eV_per_A": 0.072}, "notes_on_the_results": {"warnings": ["MoTe₂ has few states at its Fermi level, which its faces, strain or doping can therefore move, and it's calculated without spin–orbit coupling."]}, "run_times": ["structure search with the learned potential PET-MAD and D3 (168 atoms): 316 s on 16 vCPUs (AMD EPYC).", "r²SCAN+rVV10 relaxation of a slab in our DFT code, 5 runs (60 to 168 atoms): 69 to 1,193 s each on 16 vCPUs (AMD EPYC).", "r²SCAN+rVV10 single point of a slab in our DFT code, 2 runs (168 atoms): 357 to 481 s each on 60 vCPUs (AMD EPYC).", "r²SCAN+rVV10 single point of a slab in our DFT code, 3 runs (60 to 108 atoms): 119 to 181 s each on 16 vCPUs (AMD EPYC)."]}